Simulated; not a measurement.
{"material": "amorphous Hf₆₈Ta₂₀Si₁₂ oxide", "family": "amorphous high-κ oxides", "design": {"base": "Hf", "second": "Ta", "second_percent": 20, "third": "Si", "third_percent": 12, "fourth": null, "fourth_percent": 0, "nitrogen": 0}, "nominal_atomic_percent": {"Hf": 21.94, "O": 67.74, "Si": 3.87, "Ta": 6.45}, "method": "One cell of this glass, which learned potentials quenched from the melt and DFT then relaxed. One cell's values scatter about the glass's. Springs kept the hot anions from pairing. So fast a quench leaves more disorder than a real glass has, and the composition may really crystallise or unmix. VASP then calculated the cells in r²SCAN+rVV10 at one k-point, without spin. A cell counts as relaxed if no force is over 0.15 eV/Å. A learned potential proposes how the ions follow a strain or a field, and directions in which it slides are pinned. That can leave one cell's modulus a fifth too high. The moduli are Voigt's averages, an upper bound. Neighbours are counted within 1.32 times the cation's usual distance to its three nearest anions, and their means are over the cations. The mean bond length averages each kind of bond's median. The formation energy is from the elements' crystals and molecules, whose runs had their own cutoff and k-meshes, with no correction. The electrons' responses are plain r²SCAN's. The spectrum is of independent electrons on a finer mesh, with the empty bands raised by HSE06's shift. Tauc's line is fitted where α is 30,000 to 200,000 per cm, and no gap is given where it ends well below the cells' lowest transitions. The index is at 633 nm, from ε∞ in a finite field, with that spectrum's dispersion.", "check_against_measurements": {"summary": "Against measurements on dense films and bulk glasses of oxides and oxynitrides, this method's mean error, and its root-mean-square error in a change, were: density 1% low and 5% (45 cases); Young's modulus 18% low and 21% (29 cases); index 1% high and 3% (34 cases); dielectric constant κ 3% low and 37% (76 cases); Tauc gap 13% low and 23% (31 cases, and 1 with no value). Over amorphous materials of all sorts, they were 1% high and 2% for 50 bond lengths, and 1% high and 13% for 53 coordination numbers. No formation energy or thermal conductivity was compared.", "properties": {"density": {"bar": "met", "least_change_taken_as_resolved": "12%"}, "Young's modulus": {"bar": "missed, with an error in a change of 21% (23% among films), against a bar of 11% and 64% for predicting no change", "least_change_taken_as_resolved": "26%"}, "refractive index": {"bar": "missed, with an error in a change of 4.1% among films, against a bar of 3.5% and 19% for predicting no change", "least_change_taken_as_resolved": "7%"}, "dielectric constant κ": {"bar": "missed, with an error in a change of 37% (45% among films), against a bar of 15% and 90% for predicting no change", "least_change_taken_as_resolved": "57%"}, "Tauc gap": {"bar": "missed, with an error in a change of 23%, against a bar of 9% and 39% for predicting no change", "least_change_taken_as_resolved": "26%"}, "mean bond length": {"bar": "missed, with an error in a change of 2.7% among films, against a bar of 2% and 22% for predicting no change", "least_change_taken_as_resolved": "4%"}, "mean coordination number": {"bar": "missed, with an error in a change of 13% (15% among films), against a bar of 10% and 69% for predicting no change", "least_change_taken_as_resolved": "17%"}}}, "atoms_in_the_cell": {"Hf": 21, "O": 65, "Si": 4, "Ta": 6}, "density_g_per_cm3": 7.819, "youngs_modulus_gpa": 112.781, "mean_coordination": 5.645, "mean_bond_length_angstrom": 2.012, "formation_energy_ev_per_atom": -3.47, "static_dielectric_constant": 13.394, "refractive_index": 1.982, "tauc_gap_ev": 5.329, "bulk_modulus_gpa": 81.827, "shear_modulus_gpa": 44.392, "electronic_dielectric_constant": 3.814, "hse06_gap_between_levels_at_gamma_ev": 5.494, "failures": [], "structure_from_the_learned_potential": {"cubic_cell_side_angstrom": 10.845, "positions_angstrom": {"Hf": [[2.013, 1.738, 1.716], [0.386, 3.564, 7.299], [8.152, 10.347, 10.655], [9.199, 8.52, 2.174], [2.24, 2.434, 5.164], [4.945, 7.519, 7.03], [4.471, 9.637, 0.896], [4.807, 5.787, 9.785], [0.955, 10.114, 0.307], [5.631, 4.228, 5.101], [2.651, 5.69, 4.831], [4.925, 2.68, 0.256], [7.892, 6.67, 4.765], [8.008, 5.418, 7.938], [5.812, 9.093, 3.886], [8.407, 2.931, 10.225], [1.748, 6.582, 1.263], [2.966, 10.193, 5.861], [2.04, 1.357, 8.814], [2.244, 8.236, 8.894], [10.381, 3.826, 3.825]], "O": [[6.044, 10.454, 10.537], [4.678, 3.901, 9.564], [10.083, 3.636, 0.165], [0.828, 5.649, 10.692], [3.179, 6.139, 2.925], [5.53, 10.646, 2.321], [3.939, 9.159, 4.541], [9.739, 0.269, 4.294], [2.314, 2.639, 7.139], [9.99, 9.33, 0.371], [6.822, 2.375, 0.401], [0.582, 8.038, 2.404], [6.235, 0.064, 4.663], [8.654, 7.159, 6.678], [6.227, 7.837, 5.473], [9.891, 4.87, 7.758], [8.805, 6.999, 9.234], [0.325, 0.428, 2.069], [1.242, 4.453, 5.568], [6.389, 1.104, 8.364], [4.294, 5.916, 5.886], [3.059, 8.565, 7.029], [1.899, 3.589, 0.906], [3.988, 9.224, 9.782], [9.714, 7.634, 4.13], [2.728, 10.466, 1.387], [9.2, 6.55, 1.446], [3.54, 0.318, 7.589], [9.464, 2.398, 2.762], [3.883, 1.272, 9.928], [6.086, 5.752, 3.614], [1.228, 3.456, 9.199], [1.255, 1.276, 10.711], [9.084, 1.114, 10.132], [8.321, 1.222, 6.563], [0.049, 1.538, 7.761], [7.85, 3.227, 8.197], [3.722, 1.085, 4.729], [7.519, 8.13, 3.276], [3.666, 3.801, 4.62], [10.112, 9.72, 6.647], [6.126, 6.52, 8.378], [6.007, 2.73, 6.356], [3.595, 6.392, 0.483], [7.064, 5.231, 6.135], [7.682, 8.457, 0.636], [4.912, 8.132, 2.149], [1.771, 8.222, 0.077], [1.444, 7.32, 4.948], [1.486, 10.198, 9.127], [6.116, 6.435, 0.495], [4.027, 1.894, 2.021], [6.186, 2.85, 3.689], [3.517, 6.659, 8.563], [4.912, 4.334, 1.456], [1.325, 2.65, 3.378], [0.623, 5.619, 3.148], [8.931, 5.027, 4.242], [7.678, 4.925, 10.013], [5.606, 9.364, 7.627], [1.332, 0.468, 5.572], [8.503, 9.542, 8.86], [0.4, 7.76, 8.3], [8.616, 10.648, 2.024], [10.497, 2.638, 5.51]], "Si": [[9.714, 0.798, 2.755], [0.364, 7.149, 3.782], [7.127, 2.06, 7.287], [0.764, 4.025, 10.656]], "Ta": [[4.954, 6.056, 2.091], [5.265, 1.264, 3.589], [8.009, 6.649, 0.061], [5.042, 10.674, 8.787], [9.547, 8.365, 7.857], [10.1, 0.697, 6.131]]}}, "structure_relaxed_by_dft": {"cubic_cell_side_angstrom": 10.833, "positions_angstrom": {"Hf": [[2.012, 1.754, 1.709], [0.38, 3.56, 7.286], [8.134, 10.368, 10.653], [9.199, 8.523, 2.175], [2.223, 2.415, 5.151], [4.934, 7.5, 7.031], [4.453, 9.614, 0.9], [4.812, 5.749, 9.785], [0.958, 10.119, 0.311], [5.62, 4.227, 5.099], [2.642, 5.668, 4.821], [4.941, 2.653, 0.234], [7.884, 6.677, 4.768], [7.992, 5.407, 7.935], [5.818, 9.087, 3.889], [8.413, 2.931, 10.212], [1.75, 6.577, 1.277], [2.945, 10.155, 5.854], [2.023, 1.348, 8.792], [2.242, 8.205, 8.908], [10.368, 3.832, 3.829]], "O": [[6.022, 10.421, 10.53], [4.719, 3.86, 9.514], [10.087, 3.643, 0.173], [0.832, 5.671, 10.67], [3.181, 6.109, 2.918], [5.499, 10.629, 2.318], [3.946, 9.127, 4.554], [9.723, 0.259, 4.276], [2.299, 2.641, 7.122], [9.983, 9.335, 0.385], [6.839, 2.325, 0.394], [0.586, 8.051, 2.413], [6.234, 0.078, 4.658], [8.641, 7.145, 6.676], [6.217, 7.816, 5.464], [9.881, 4.869, 7.776], [8.781, 6.996, 9.225], [0.319, 0.448, 2.057], [1.212, 4.451, 5.551], [6.39, 1.094, 8.369], [4.285, 5.911, 5.87], [3.053, 8.543, 7.04], [1.918, 3.61, 0.894], [3.974, 9.212, 9.771], [9.702, 7.634, 4.138], [2.729, 10.483, 1.393], [9.205, 6.552, 1.465], [3.523, 0.31, 7.568], [9.447, 2.411, 2.758], [3.878, 1.253, 9.908], [6.082, 5.733, 3.599], [1.227, 3.453, 9.183], [1.268, 1.291, 10.695], [9.108, 1.121, 10.111], [8.314, 1.219, 6.552], [0.048, 1.525, 7.753], [7.839, 3.22, 8.192], [3.695, 1.059, 4.716], [7.515, 8.133, 3.27], [3.651, 3.79, 4.623], [10.089, 9.688, 6.629], [6.118, 6.502, 8.378], [5.997, 2.717, 6.342], [3.595, 6.406, 0.477], [7.049, 5.227, 6.133], [7.69, 8.463, 0.635], [4.909, 8.113, 2.162], [1.788, 8.23, 0.107], [1.46, 7.326, 4.952], [1.484, 10.18, 9.118], [6.113, 6.463, 0.49], [4.029, 1.914, 2.008], [6.172, 2.859, 3.673], [3.519, 6.635, 8.568], [4.931, 4.344, 1.375], [1.319, 2.672, 3.365], [0.625, 5.632, 3.151], [8.916, 5.024, 4.254], [7.669, 4.913, 10.017], [5.589, 9.35, 7.599], [1.312, 0.449, 5.569], [8.497, 9.542, 8.87], [0.395, 7.749, 8.316], [8.59, 10.66, 2.007], [10.501, 2.621, 5.5]], "Si": [[9.694, 0.811, 2.744], [0.366, 7.165, 3.793], [7.118, 2.048, 7.28], [0.773, 4.042, 10.636]], "Ta": [[4.952, 6.057, 2.081], [5.247, 1.27, 3.583], [8.006, 6.649, 0.076], [5.025, 10.655, 8.777], [9.529, 8.349, 7.866], [10.095, 0.678, 6.119]]}}, "run_times": ["melt and quench on the learned potential PET-MAD-S 1.6 (with VASP's single points, to correct its pressure), 6 runs (96 to 103 atoms): 5,696 to 6,505 s each on 4 vCPUs (AMD EPYC).", "r²SCAN+rVV10 relaxation in VASP, 6 runs (96 to 103 atoms): 286 to 628 s each on 16 vCPUs (AMD EPYC).", "r²SCAN response to a field in VASP, 4 runs (96 to 103 atoms): 1,604 to 3,162 s each on 16 vCPUs (AMD EPYC).", "r²SCAN+rVV10 force constants in VASP, 4 runs (96 to 103 atoms): 616 to 1,574 s each on 16 vCPUs (AMD EPYC).", "r²SCAN+rVV10 elastic constants in VASP, 5 runs (96 to 103 atoms): 809 to 3,695 s each on 16 vCPUs (AMD EPYC, Intel Xeon).", "HSE06 levels in VASP, 4 runs (96 to 103 atoms): 265 to 429 s each on 16 vCPUs (AMD EPYC).", "r²SCAN optical spectrum in VASP, 4 runs (96 to 103 atoms): 784 to 995 s each on 16 vCPUs (AMD EPYC).", "r²SCAN+rVV10 elastic constants in VASP, with no result: 1,272 s on 16 vCPUs (AMD EPYC)."]}